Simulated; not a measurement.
{"formula": "Zr3Ir2CuZn2Al", "space_group": "Amm2", "property": "optical response and colour of a metal", "method": {"name": "r²SCAN", "program": "dft", "known_error": "In our tests on 21 metals, its reflectance near 633 nm missed the measured one by 4 percentage points in the median, but by 19 to 28 in copper, TiN and AuAl₂, and in an earlier test by 38 in VN."}, "notes": ["The spectrum is that of independent particles, without local fields or spin–orbit coupling. The free electrons' damping isn't calculated, but taken as 0.1 eV. The transitions between bands are smeared by 0.1 eV, and their lifetimes, which would smooth peaks and dips, are left out.", "A reflectance is a flat surface's at normal incidence, and the colour is that of its mirror reflection in daylight. They and ε are means over polarisations. The film is free-standing and has that mean ε, and the sunlight is AM1.5G. The sphere is far smaller than the wavelength, and a value for a range is a mean over photon energy.", "The lowest plasmon is taken as the first energy at which ε₁ rises through zero with an ε₂ under 2, or under 5 if that zero is sharp. The strongest peak of energy loss can lie far higher. Over 8 eV ε₁ often grazes zero, so the plasmon can be many eV wide, and another zero could have counted. Its energy hasn't been tested against measurement."], "structure": {"cell": {"a": 3.371, "b": 12.495, "c": 7.178}, "sites": [["Zr", "2a", 0, 0, 0], ["Zr", "4d", 0, 0.2055, 0.4], ["Ir", "4e", 0.5, 0.1635, 0.1047], ["Cu", "2a", 0, 0, 0.5996], ["Zn", "4e", 0.5, 0.1286, 0.7267], ["Al", "2b", 0.5, 0, 0.3477]], "relaxed_in": "r²SCAN", "starting_structure": "a calculated one from the Open Quantum Materials Database"}, "values": {"unscreened_plasma_energy_of_free_electrons_eV": 3.5, "least_unscreened_plasma_energy_over_polarisations_eV": 2.14, "polarisation_of_plasmon_and_onset": "along a", "lowest_plasmon_eV": 15.42, "interband_onset_eV": null, "reflectance_percent": {"450 nm": 53, "550 nm": 57, "633 nm": 56, "650 nm": 57}, "permittivity_at_633_nm": {"ε1": 0.01, "ε2": 24}, "interband_ε2": {"0.5 eV": 94, "0.75 eV": 42, "1 eV": 29, "1.25 eV": 35, "1.5 eV": 32, "2 eV": 23, "3 eV": 14, "5 eV": 10}, "colour_CIELAB": {"L*": 80, "a*": -3, "b*": 2, "C*": 4}, "sunlight_absorbed_by_an_opaque_piece_percent": 40, "daylight_through_a_10_nm_film_percent": 19, "width_of_hyperbolic_range_eV": 0.0, "absorption_of_a_small_sphere_in_water_um2_per_um3": {"400 to 700 nm": 14, "700 to 1350 nm": 4.3}, "mean_interband_ε2_from_800_to_2500_nm": 40}, "ground_state": {"method": "r²SCAN", "program": "dft", "energy_above_hull_meV_per_atom": 17, "magnetic_order": "none"}, "notes_on_the_results": {"notes": ["The free electrons' plasma energy is 3.50 eV (5.2 along a, 2.3 along b and 2.1 along c). The plasmon is given for light polarised along a, where the crystal conducts best. That polarisation's ε₁ first rises through zero at 2.02 eV, but with an ε₂ of 20 that is too damped to count as a plasmon. The lowest zero that is sharp, or has little loss, is the plasmon at 15.42 eV.", "For light polarised along a, the ε₂ of the transitions between bands is already over 1 at 0.3 eV, the lowest energy that is looked at, so no onset is given. A clear window, in which it stays under 1 just above the plasmon, is looked for only where the plasmon lies under 5 eV.", "At 633 nm, by axis, ε is −0.28 + 21i along a, 1.6 + 24i along b and −1.3 + 27i along c. Depending on the polarisation, it reflects 55% along a, 55% along b and 59% along c, a contrast of 5 points by the unrounded values.", "The absorption of a small sphere of it in water has no strong, clear peak between 0.5 and 5 eV, but rises to 52 μm² per μm³ by 5 eV. The sphere's plasmon needs ε₁ near −3.5 and a small ε₂.", "From 0.72 eV to 2.31 eV, ε₁ is negative for one polarisation and positive for another, and that is the widest of several such stretches. But to count as hyperbolic it has to be larger in size than ε₂ in both, and no such range is 0.05 eV wide. Within that stretch it comes nearest at 1.04 eV, where ε is −21 + 25i along a, 12 + 29i along b and 20 + 35i along c."]}, "run_times": {"this_property": ["r²SCAN single point with independent-particle optics (9 atoms, 396 k-points, 198-point k-mesh for the optics, 131 bands, k·p interpolation between the k-points): 1.7 min on 4 vCPUs (AMD EPYC)."]}}